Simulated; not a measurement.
{"formula": "SrLaMg2Co", "space_group": "P4/mmm", "property": "Bader charges", "method": {"name": "r²SCAN, with Bader's analysis of the density", "program": "our DFT code", "known_error": "In our tests on over 100 crystals, our DFT code's and VASP's mean charges of an element differed by 0.01 e in the median, and by about 0.3 e at most, in perchlorates, where our DFT code's match a calculation with all the electrons."}, "notes": ["A Bader charge is not an oxidation state: in a salt it's usually smaller, and in an alloy it also counts how the atoms share the space.", "Our own script averages the atoms' charges, and gives any maximum of the density on a bond between two like atoms of a non-metal or metalloid to those atoms.", "Electrons between the atoms, as in an electride, count as an atom's unless the density has a maximum there.", "The remaining notes are on the crystal's structure and ground state.", "r²SCAN puts the magnetic metals Cr, Fe and Co too low in energy beside many of their compounds, so one that has been made can seem unstable, most of all where that element is among its competing phases.", "r²SCAN can give a metal moments that are too large, or that the real one lacks, and can choose the wrong order."], "values": {"mean_charges_e": {"Sr": 1.11, "La": 0.75, "Mg": 0.67, "Co": -3.2}, "mean_basin_volumes_Å3": {"Sr": 25.6, "La": 29.8, "Mg": 19.4, "Co": 47.4}}, "structure": {"cell": {"a": 5.33, "c": 4.984}, "sites": [["Sr", "1a", 0, 0, 0], ["La", "1c", 0.5, 0.5, 0], ["Mg", "2e", 0, 0.5, 0.5], ["Co", "1d", 0.5, 0.5, 0.5]], "relaxed_in": "r²SCAN", "starting_structure": "a calculated one from the Alexandria database"}, "ground_state": {"method": "r²SCAN", "program": "our DFT code", "energy_above_hull_meV_per_atom": 98, "magnetic_order": "antiferromagnetic"}, "run_times": {"this_property": ["Our DFT code, r²SCAN single point with Bader charges (10 atoms, 7×7×7 k-mesh, spin-polarised): 22 s on 16 vCPUs (AMD EPYC)."]}}